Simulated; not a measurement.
{"property": "core-level binding energies and their shifts (XPS)", "surface": "bare GaN(10-10)", "species": "SiMe3Cl (chlorotrimethylsilane), after a reaction on the surface. It is split into C2H6ClSi (bonded to the surface's Ga and N) and CH3 (bonded to the surface's Ga). Within the adsorbate 1 Si–C bond opened.", "structure_from": "r²SCAN+rVV10 in our DFT code relaxed it, after a search with a learned potential. That search was for the whole adsorbate and met this product on the way, so other products may lie lower, and the barrier to it wasn't calculated. In that functional it lies at -2.75 eV from the clean slab and the free adsorbate.", "series": ["Core levels of the products of the adsorption of trimethylsilyl compounds, Me3SiX, on bare GaN(10-10), changing the group X", "Core levels of the products of the adsorption of the methylchlorosilanes on bare GaN(10-10), changing the number of Cl", "Core levels of the products of the adsorption of SiMe3Cl on the bare nonpolar faces of hexagonal semiconductors, changing the compound", "Core levels of the products of the adsorption of SiMe3Cl on GaN(10-10), changing how the surface is ended"], "slab": "The slab was cut from the bulk crystal, with 4 bilayers and a bare, relaxed back. The lowest 2 are held. Here its cell has 48 Ga, 48 N, Si, 3 C, 9 H and Cl in all, on 0.99 nm², which makes 1.01 of the added species per nm².", "definition": "A binding energy is the energy that takes one electron out of that atom's core shell, with the other electrons relaxed and the nuclei held, as in the main line of an X-ray photoelectron spectrum (XPS). It counts from the clean face's vacuum level, with the substrate's own lines held where they are on the clean face, as spectra are aligned in practice. A measured spectrum counts from the sample's Fermi level, and so lies several eV lower, so it's the distances between the lines here, the substrate's included, that compare with one. A shift is this line less the other, so that a positive one is a higher binding energy. Its initial-state part is the change in the depth of the shell's Kohn–Sham level without a hole, and its final-state part is the rest, which is negative where the hole is better screened. Satellites, multiplets and vibrations are left out.", "method": "Plane-wave PAW DFT in VASP 6.6.1, in r²SCAN, HSE06 and PBEsol, all on that one structure, with a cutoff of 450 eV, real-space projectors, Gaussian smearing of 0.05 eV, the Γ point, and the Coulomb kernel cut off across the vacuum. The PAW files are Ga_d, N_GW, Si_GW, C, H and Cl_GW. Each energy is the difference of two self-consistent total energies, with and without the hole (ΔSCF). The hole is spherical and has no spin, and the rest of the core is frozen. The runs have no spin. The electron leaves the slab. Our own classical correction turns the thin slab, with a hole in every cell, into a thick solid with one hole. It treats the hole as a charge in a layered dielectric (after Komsa and Pasquarello, Phys. Rev. Lett. 110, 095505, 2013), whose permittivity is the slab's own answer to a field in r²SCAN. With a hole the bands' fillings are held, with few or no empty bands, so VASP's warnings of too few bands and of their order are expected. The energy is minimised until a step gains under 3 meV, or for at most 16 steps (twice, if those still gain over 30), in PBEsol from the ground state's orbitals, and then in each other functional from the last one's. That aims at the state which grows out of the ground state, though where the hole pulls an empty level down, electrons can drift into it. Charges are Bader's, from critic2, and count the hole's own. They're only a rough guide to a shift, since a hole makes its atom's basin swell, and the border between two atoms of one element moves easily. So a species' gain of Bader electrons overstates what the hole draws from the slab, most of all where its atom is bonded to the surface. A bond here is a distance within about 0.4 Å of the sum of two covalent radii. For H that is 0.3 Å, so a line's fragment may be named without an H that bridges to the surface.", "scale": "The calculation gives only differences, so each functional is made to match one measured line of each element, which no shift depends on: Si 2p3/2 at 107.1 eV in SiH4 gas (our estimate from the 107.3 eV that Ozaki et al., 2016 give for Si 2p, which we take for the doublet's centre); Cl 2p3/2 at 207.39 eV in HCl gas (as given by Beach, 1985); C 1s at 290.84 eV in CH4 gas (as given by Wang and Chong, 2025); Ga 2p3/2 at 1116.4 eV from the Fermi level in gallium (as given by the X-Ray Data Booklet), with HSE06 made to match r²SCAN on GaMe3 gas instead; N 1s at 405.52 eV in NH3 gas (as given by Jana and Herbert, 2023). ", "known_errors": "Our lab check was on OH, water and small molecules on oxides, half of them on TiO₂. r²SCAN missed 14 measured shifts between two lines of one element in one sample by 0.30 eV on average, or 11% of their mean size (HSE06 by 0.31 eV and PBEsol by 0.29 eV), and by 1.1 at most, and had the right sign in 14 of the 14 of 0.2 eV or more. It missed 4 distances between lines of unlike elements by 0.34 eV on average, or 0.16% (HSE06 by 0.26 eV and PBEsol by 0.53 eV), and by 0.5 at most. That met our own marks. It had no case like this one, with such a species on this sort of substrate, so these values' errors may be larger. The scale of Ga is set in a metallic crystal, and carries over to other materials less well. On such scales r²SCAN's binding energies of gases were off from measurements by -0.1 to +0.1 eV for Sn, -1.2 to -0.3 eV for Ti, -1.1 to -0.3 eV for Cr, +0.3 to +0.4 eV for Fe and +0.2 to +0.9 eV for Co (at most 0.3%), and no other element was tested. A distance between such a line and another element's has that error too, and shifts between like compounds should be surer. On the molecules by which we chose the PAW files, r²SCAN's shifts differed on average from those of all-electron PySCF, whose whole core relaxes, by 0.18 eV for Si (7%; 6 molecules; 0.11 eV in the final-state part alone), 0.09 eV for Cl (3%; 7 molecules; 0.03 eV in the final-state part alone), 0.05 eV for C (1%; 10 molecules; 0.03 eV in the final-state part alone), 0.04 eV for Ga (2%; 4 molecules; 0.29 eV in the final-state part alone) and 0.04 eV for N (1%; 8 molecules; 0.02 eV in the final-state part alone). In tests on a few insulators and semiconductors, a line moved by 0.03 eV on average and 0.16 at most with the holes twice as far apart, at the same coverage (21 holes, in PBEsol); by 0.03 eV on average and 0.10 at most with a thicker slab (9 holes, in PBEsol); by 0.01 eV on average and 0.08 at most with a finer k-mesh (15 holes, in PBEsol); by 0.03 eV on average and 0.13 at most with a cutoff of 600 eV and exact projectors (9 holes, in r²SCAN). Between our thin slabs of one compound, the distance of the substrate's own lines from each other varies by up to about 0.4 eV (0.7 in SrTiO₃). No shift of a surface species from a free molecule was checked against measurements, and such a one also has the error of the face's vacuum level. The lines are for this coverage, and include the field of the species in the other cells. In three PBEsol tests outside metals, a quarter of the coverage moved a line by 0.14 to 0.37 eV, or 14 to 27% of the species' change to the vacuum level. A line also depends on its structure: bonds 0.02 Å shorter moved one molecule's Hf 4f by 0.22 eV.", "substrate": {"about": "Its own lines are of a hole on one atom near the clean slab's middle, which is only 5 Å under its outermost atoms, moved by their initial-state shifts to the mean of that element's atoms there.", "binding_energy_eV": {"Ga 2p3/2": {"r²SCAN": 1121.56, "HSE06": 1121.52, "PBEsol": 1121.49}, "N 1s": {"r²SCAN": 401.79, "HSE06": 401.79, "PBEsol": 402.08}}, "electronic_permittivity_in_the_slab's_middle_in_r²SCAN": 5.9, "change_of_the_vacuum_level_from_the_clean_face's_in_r²SCAN_eV": -0.56}, "lines": [{"line": "Si 2p3/2", "atom": "Si1", "which_is": "Si in C2H6ClSi, bonded to 2 C and Cl, and to N of the surface", "atoms_like_it_with_itself": 1, "bond_lengths_ang": {"C": [1.86, 1.86], "Cl": [2.2], "surface N": [1.73]}, "height_over_the_clean_face's_outermost_heavy_atom_ang": 1.9, "binding_energy_eV": {"r²SCAN": 106.74, "HSE06": 106.77, "PBEsol": 106.68}, "shifts": [{"from": "free SiMe3Cl's Si bonded to 3 C and Cl", "eV": {"r²SCAN": -0.17, "HSE06": -0.18, "PBEsol": -0.21}, "initial-state_part_in_r²SCAN_eV": 1.3, "final-state_part_in_r²SCAN_eV": -1.47}], "in_r²SCAN": {"bader_charge_without_and_with_the_hole_e": [2.82, 2.08], "species'_gain_of_bader_electrons_with_the_hole": 0.43, "correction_for_the_hole's_images_already_included_eV": 3.52}}, {"line": "Cl 2p3/2", "atom": "Cl2", "which_is": "Cl in C2H6ClSi, bonded to Si, and to Ga of the surface", "atoms_like_it_with_itself": 1, "bond_lengths_ang": {"Si": [2.2], "surface Ga": [2.41]}, "height_over_the_clean_face's_outermost_heavy_atom_ang": 2.1, "binding_energy_eV": {"r²SCAN": 205.26, "HSE06": 205.22, "PBEsol": 205.22}, "shifts": [{"from": "free SiMe3Cl's Cl bonded to Si", "eV": {"r²SCAN": -0.06, "HSE06": -0.08, "PBEsol": -0.11}, "initial-state_part_in_r²SCAN_eV": 1.7, "final-state_part_in_r²SCAN_eV": -1.76}], "in_r²SCAN": {"bader_charge_without_and_with_the_hole_e": [-0.72, -0.01], "species'_gain_of_bader_electrons_with_the_hole": 0.21, "correction_for_the_hole's_images_already_included_eV": 3.5}}, {"line": "C 1s", "atom": "C3", "which_is": "C in CH3, bonded to 3 H, and to Ga of the surface", "atoms_like_it_with_itself": 1, "bond_lengths_ang": {"H": [1.09, 1.09, 1.09], "surface Ga": [1.98]}, "height_over_the_clean_face's_outermost_heavy_atom_ang": 2.0, "binding_energy_eV": {"r²SCAN": 288.47, "HSE06": 288.43, "PBEsol": 288.58}, "shifts": [{"from": "free SiMe3Cl's C bonded to 3 H and Si", "eV": {"r²SCAN": -1.68, "HSE06": -1.73, "PBEsol": -1.62}, "initial-state_part_in_r²SCAN_eV": 0.16, "final-state_part_in_r²SCAN_eV": -1.84}], "in_r²SCAN": {"bader_charge_without_and_with_the_hole_e": [-0.39, -1.23], "species'_gain_of_bader_electrons_with_the_hole": 0.38, "correction_for_the_hole's_images_already_included_eV": 3.48}}, {"line": "C 1s", "atom": "C4", "which_is": "C in C2H6ClSi, bonded to 3 H and Si", "atoms_like_it_with_itself": 2, "bond_lengths_ang": {"H": [1.09, 1.09, 1.09], "Si": [1.86]}, "height_over_the_clean_face's_outermost_heavy_atom_ang": 2.8, "binding_energy_eV": {"r²SCAN": 289.36, "HSE06": 289.36, "PBEsol": 289.4}, "shifts": [{"from": "free SiMe3Cl's C bonded to 3 H and Si", "eV": {"r²SCAN": -0.79, "HSE06": -0.81, "PBEsol": -0.8}, "initial-state_part_in_r²SCAN_eV": 0.59, "final-state_part_in_r²SCAN_eV": -1.38}], "in_r²SCAN": {"bader_charge_without_and_with_the_hole_e": [-0.81, -1.44], "species'_gain_of_bader_electrons_with_the_hole": 0.17, "correction_for_the_hole's_images_already_included_eV": 3.68}}, {"line": "Ga 2p3/2", "atom": "Ga5", "which_is": "surface Ga bonded to 3 N, and to C of the species", "atoms_like_it_with_itself": 1, "bond_lengths_ang": {"N": [1.96, 1.96, 2.07], "species C": [1.98]}, "height_over_the_clean_face's_outermost_heavy_atom_ang": 0.2, "binding_energy_eV": {"r²SCAN": 1121.95, "HSE06": 1121.92, "PBEsol": 1121.86}, "shifts": [{"from": "the substrate's own line", "eV": {"r²SCAN": 0.39, "HSE06": 0.41, "PBEsol": 0.37}, "initial-state_part_in_r²SCAN_eV": 0.25, "final-state_part_in_r²SCAN_eV": 0.14}], "in_r²SCAN": {"bader_charge_without_and_with_the_hole_e": [1.5, 1.79], "correction_for_the_hole's_images_already_included_eV": 3.25}}, {"line": "N 1s", "atom": "N6", "which_is": "surface N bonded to 3 Ga, and to Si of the species", "atoms_like_it_with_itself": 1, "bond_lengths_ang": {"Ga": [2.0, 2.0, 2.07], "species Si": [1.73]}, "height_over_the_clean_face's_outermost_heavy_atom_ang": 0.2, "binding_energy_eV": {"r²SCAN": 402.46, "HSE06": 402.48, "PBEsol": 402.67}, "shifts": [{"from": "the substrate's own line", "eV": {"r²SCAN": 0.68, "HSE06": 0.69, "PBEsol": 0.59}, "initial-state_part_in_r²SCAN_eV": 0.38, "final-state_part_in_r²SCAN_eV": 0.3}], "in_r²SCAN": {"bader_charge_without_and_with_the_hole_e": [-1.89, -1.51], "correction_for_the_hole's_images_already_included_eV": 3.28}}, {"line": "Ga 2p3/2", "atom": "Ga7", "which_is": "surface Ga bonded to 3 N, and to Cl of the species", "atoms_like_it_with_itself": 1, "bond_lengths_ang": {"N": [1.81, 1.92, 1.92], "species Cl": [2.41]}, "height_over_the_clean_face's_outermost_heavy_atom_ang": -0.2, "binding_energy_eV": {"r²SCAN": 1122.02, "HSE06": 1122.0, "PBEsol": 1121.92}, "shifts": [{"from": "the substrate's own line", "eV": {"r²SCAN": 0.46, "HSE06": 0.49, "PBEsol": 0.42}, "initial-state_part_in_r²SCAN_eV": 0.38, "final-state_part_in_r²SCAN_eV": 0.08}], "in_r²SCAN": {"bader_charge_without_and_with_the_hole_e": [1.57, 1.88], "correction_for_the_hole's_images_already_included_eV": 3.17}}], "agreement_of_the_functionals": {"shifts_whose_sign_they_agree_on": 6, "shifts_whose_sign_they_disagree_on": 0, "other_shifts_within_0.1_eV_of_zero_in_one_or_more": 1, "their_mean_span": "0.06 eV, or 10% of the shifts' mean size"}, "clean_face's_top_atoms'_binding_energies_in_r²SCAN_eV": ["N bonded to 3 Ga, 0.0 Å deep: 400.98", "Ga bonded to 3 N, 0.3 Å deep: 1122.21", "Ga bonded to 4 N, 0.8 Å deep: 1121.22", "N bonded to 4 Ga, 0.9 Å deep: 402.21"], "structure": {"about": "In Å, with z along the outward normal. The atoms with lines are numbered, and the rest of the species and the slab's nearest atoms follow.", "cell_ang": [[10.845, 0.0, 0.0], [-4.937, 9.095, 0.0], [0.0, 0.0, 23.0]], "atoms": ["Si1 0.00 0.00 0.00", "Cl2 -1.07 1.91 0.25", "C3 1.57 -2.86 0.12", "C4 -1.19 -1.07 0.94", "Ga5 1.18 -2.16 -1.69", "N6 0.19 -0.34 -1.69", "Ga7 -1.42 2.62 -2.03", "C 1.54 0.46 0.93", "H 2.29 -0.33 0.91", "H 1.99 1.35 0.50", "H 1.27 0.65 1.97", "H 1.27 -2.26 0.98", "H 1.11 -3.84 0.21", "H 2.65 -3.03 0.18", "H -0.90 -2.13 0.93", "H -1.22 -0.74 1.98", "H -2.19 -1.00 0.50", "N -2.28 4.21 -1.93", "N -2.41 1.14 -2.76", "N 0.36 2.65 -2.76", "N 0.05 -3.36 -2.74", "N 2.80 -1.87 -2.75", "Ga -1.52 -0.58 -2.70", "Ga 1.32 0.96 -2.70", "N -2.59 -1.87 -1.86", "N 2.99 1.15 -1.86", "Ga -3.97 4.01 -2.69", "Ga -1.19 5.52 -2.69", "Ga -2.75 1.75 -4.64", "Ga 0.03 3.26 -4.64", "Ga -4.20 1.12 -2.13", "Ga 1.36 4.14 -2.13", "Ga 3.84 -0.43 -2.14", "Ga -1.73 -3.45 -2.14", "N -1.18 -1.09 -4.57", "N 1.57 0.40 -4.57", "Ga -0.25 -2.80 -4.61", "Ga 2.49 -1.31 -4.61", "N 0.51 5.71 -1.87", "N -3.68 3.44 -4.61", "N -0.88 4.97 -4.61"]}, "run_times": ["the ground state of a slab in VASP, in PBEsol and then r²SCAN and then HSE06, with its answer to a field (110 atoms): 1,763 s on 16 vCPUs (Intel Xeon).", "a core hole of a slab in VASP, in PBEsol and then r²SCAN and then HSE06, 7 runs (110 atoms): 1,155 to 1,604 s each on 16 vCPUs (AMD EPYC)."]}